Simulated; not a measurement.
{"formula": "LaBiCl6", "space_group": "C2/m", "property": "spin–orbit splittings at the band edges", "method": {"name": "r²SCAN with spin–orbit coupling", "program": "dft", "known_error": "In our tests on 11 semiconductors with no atom heavier than tellurium, r²SCAN's split-off energies were typically 5% under the measured ones (in Carrier and Wei, arXiv:cond-mat/0403409), while its gaps are usually too narrow, and its spin splittings have had only one test against measurement (Sakano et al., arXiv:1205.3005)."}, "notes": ["The bands, and so the gap, were made self-consistent with spin–orbit coupling, with no atom moved.", "The crystal has an inversion, which with time reversal keeps every level twofold, so no band's spins are split.", "Coordinates of k are in the reciprocal axes of the conventional cell.", "The remaining notes are on the crystal's structure and ground state.", "Without spin–orbit coupling, the gap in r²SCAN+rVV10 of a compound of Pb, Bi or Po can be far wider than the real one, as it is in PbTe and Bi₂Te₃.", "With spin–orbit coupling a gap in r²SCAN+rVV10 is usually too narrow, so it needn't be nearer the real one than the gap without."], "values": {"r²SCAN_gap_without_the_coupling_eV": 4.15, "r²SCAN_gap_with_the_coupling_eV": 3.09, "valence_top_at": "zone-boundary point k = (0, 0, 0.5)", "conduction_bottom_at": "zone-boundary point k = (0, 0, 0.5)", "valence_spin_splitting_meV": 0, "valence_spin_splitting_coefficient_α_eV_Å": 0, "conduction_spin_splitting_meV": 0, "conduction_spin_splitting_coefficient_α_eV_Å": 0}, "structure": {"cell": {"a": 6.873, "b": 10.916, "c": 6.855, "beta": 105.53}, "sites": [["La", "2a", 0, 0, 0], ["Bi", "2d", 0, 0.5, 0.5], ["Cl", "4i", 0.2425, 0, 0.7364], ["Cl", "8j", 0.2368, 0.3328, 0.7487]], "relaxed_in": "r²SCAN+rVV10", "starting_structure": "a calculated one from the Alexandria database"}, "ground_state": {"method": "r²SCAN+rVV10", "program": "dft", "energy_above_hull_meV_per_atom": 104, "magnetic_order": "none"}, "notes_on_the_results": {"notes": ["Without the coupling, neither edge is a threefold level that lies clear of the other bands, so no split-off energy is given."]}, "run_times": {"this_property": ["r²SCAN single point, 2 runs (8 atoms): 13 s (45 k-points) and 22 s (180 k-points) on 4 vCPUs (Intel Xeon).", "r²SCAN single point with band energies, 3 runs (8 atoms, 45 k-points): from 11 s (bands at 15 k-points) to 41 s (bands at 89 k-points) on 4 vCPUs (Intel Xeon), summing to 68 s.", "r²SCAN+SOC single point with band energies (8 atoms, 45 k-points, with a search for the band edges over many further k-points): 15 s on 16 vCPUs (Intel Xeon).", "Together these used 11 vCPU-minutes."]}}